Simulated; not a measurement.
{"formula": "Li2NiP4O12", "space_group": "Cc", "property": "electric field gradients and quadrupole couplings", "method": {"name": "r²SCAN+U (U = 2.4 eV on Ni)", "program": "our DFT code", "known_error": "In our tests on 74 crystals, none a known magnet or with a U, 83 quadrupole couplings lay typically 10% from the measured ones, but small ones can be far off, and in four salts with nearly degenerate d orbitals Fe's Mössbauer splittings were mostly 1.6 to 3 times too large."}, "notes": ["The gradients are for atoms at rest. Vzz is the tensor's principal value of largest size. A coupling is the size of eQVzz/h, for the isotope's tabulated quadrupole moment Q (Stone, IAEA, INDC(NDS)-0833, 2021). A site's number counts its element's sites in the structure's order.", "The gradient at Ni is less sure than the known error says. In our repeats of gradients over 0.3 × 10²¹ V/m² that passed our other checks, our DFT code's and VASP's sizes differed by over a quarter at 17 of 48 sites of Ni and 12 of 44 of Ir, against 4% of all others.", "The gradients are those of the magnetic state, whose order, uneven filling of the orbitals or slight distortion can give a site a gradient or an asymmetry that the structure's symmetry forbids. Where it makes a site's atoms differ, the largest is given. An NQR line leaves out the hyperfine field of that order, which would split it.", "The remaining notes are on the crystal's structure and ground state.", "In our tests on oxides of divalent Mn or Ni, the gap in r²SCAN with a U was mostly too narrow, by up to 1.8 eV.", "r²SCAN+U can choose the wrong magnetic order, or give one to a crystal that really has none."], "caution": "Some of these results are doubtful; see the notes after them.", "structure": {"cell": {"a": 9.393, "b": 13.943, "c": 7.812, "beta": 108.12}, "sites": [["Li", "4a", 0, 0.1292, 0], ["Li", "4a", 0.0481, 0.2396, 0.7435], ["Ni", "4a", 0.3289, 0.128, 0.0042], ["P", "4a", 0.0076, 0.217, 0.3328], ["P", "4a", 0.2086, 0.0782, 0.5776], ["P", "4a", 0.216, 0.3096, 0.174], ["P", "4a", 0.4724, 0.0716, 0.442], ["O", "4a", 0.0865, 0.1159, 0.4017], ["O", "4a", 0.1307, 0.4053, 0.0867], ["O", "4a", 0.1446, 0.2845, 0.3276], ["O", "4a", 0.1759, 0.2305, 0.0344], ["O", "4a", 0.1912, 0.0289, 0.0714], ["O", "4a", 0.1935, 0.1322, 0.7365], ["O", "4a", 0.3608, 0.11, 0.5455], ["O", "4a", 0.3748, 0.3365, 0.2613], ["O", "4a", 0.4059, 0.3045, 0.6515], ["O", "4a", 0.4561, 0.2415, 0.9797], ["O", "4a", 0.4581, 0.1316, 0.2784], ["O", "4a", 0.4584, 0.0341, 0.9229]], "relaxed_in": "r²SCAN+U (U = 2.4 eV on Ni)", "starting_structure": "a calculated one from the Alexandria database"}, "values": {"sites": {"Li1": {"Vzz_1e21_V_per_m2": 0.172, "asymmetry": 0.42, "Vzz_axis": "at 87° to its shortest bond (to O)", "isotope": "7Li", "quadrupole_coupling_size_MHz": 0.166, "highest_NQR_line_MHz": 0.086}, "Li2": {"Vzz_1e21_V_per_m2": -0.079, "asymmetry": 0.89, "Vzz_axis": "at 85° to its shortest bond (to O)", "isotope": "7Li", "quadrupole_coupling_size_MHz": 0.077, "highest_NQR_line_MHz": 0.043}, "Ni": {"Vzz_1e21_V_per_m2": 1.7, "asymmetry": 0.05, "isotope": "61Ni", "quadrupole_coupling_size_MHz": 6.66, "highest_NQR_line_MHz": 3.33}, "P1": {"Vzz_1e21_V_per_m2": -8.72, "asymmetry": 0.45}, "P2": {"Vzz_1e21_V_per_m2": -6.68, "asymmetry": 0.66}, "P3": {"Vzz_1e21_V_per_m2": -6.74, "asymmetry": 0.49}, "P4": {"Vzz_1e21_V_per_m2": -7.47, "asymmetry": 0.55}, "O1": {"Vzz_1e21_V_per_m2": 13.2, "asymmetry": 0.32, "isotope": "17O", "quadrupole_coupling_size_MHz": 8.16, "highest_NQR_line_MHz": 2.4}, "O2": {"Vzz_1e21_V_per_m2": 13.7, "asymmetry": 0.37, "isotope": "17O", "quadrupole_coupling_size_MHz": 8.49, "highest_NQR_line_MHz": 2.48}, "O3": {"Vzz_1e21_V_per_m2": 13.5, "asymmetry": 0.24, "isotope": "17O", "quadrupole_coupling_size_MHz": 8.36, "highest_NQR_line_MHz": 2.48}, "O4": {"Vzz_1e21_V_per_m2": 9.0, "asymmetry": 0.35, "isotope": "17O", "quadrupole_coupling_size_MHz": 5.57, "highest_NQR_line_MHz": 1.63}, "O5": {"Vzz_1e21_V_per_m2": 8.95, "asymmetry": 0.47, "isotope": "17O", "quadrupole_coupling_size_MHz": 5.54, "highest_NQR_line_MHz": 1.6}, "O6": {"Vzz_1e21_V_per_m2": 9.2, "asymmetry": 0.28, "isotope": "17O", "quadrupole_coupling_size_MHz": 5.69, "highest_NQR_line_MHz": 1.68}, "O7": {"Vzz_1e21_V_per_m2": 14.4, "asymmetry": 0.27, "isotope": "17O", "quadrupole_coupling_size_MHz": 8.91, "highest_NQR_line_MHz": 2.64}, "O8": {"Vzz_1e21_V_per_m2": 8.99, "asymmetry": 0.12, "isotope": "17O", "quadrupole_coupling_size_MHz": 5.57, "highest_NQR_line_MHz": 1.67}, "O9": {"Vzz_1e21_V_per_m2": 7.61, "asymmetry": 0.22, "isotope": "17O", "quadrupole_coupling_size_MHz": 4.71, "highest_NQR_line_MHz": 1.4}, "O10": {"Vzz_1e21_V_per_m2": 9.26, "asymmetry": 0.4, "isotope": "17O", "quadrupole_coupling_size_MHz": 5.73, "highest_NQR_line_MHz": 1.67}, "O11": {"Vzz_1e21_V_per_m2": 9.46, "asymmetry": 0.18, "isotope": "17O", "quadrupole_coupling_size_MHz": 5.86, "highest_NQR_line_MHz": 1.75}, "O12": {"Vzz_1e21_V_per_m2": 8.84, "asymmetry": 0.25, "isotope": "17O", "quadrupole_coupling_size_MHz": 5.47, "highest_NQR_line_MHz": 1.62}}}, "ground_state": {"method": "r²SCAN+U", "program": "our DFT code", "energy_above_hull_meV_per_atom": 21, "magnetic_order": "ferromagnetic", "kind_of_order_is_decided_in_this_method": false}, "notes_on_the_results": {"notes": ["Where the asymmetry is near 1, Vzz's sign and axis say little.", "The remaining notes are on the crystal's structure and ground state.", "The magnetic order is undecided, since the lowest states are too close to rank with confidence.", "The gap depends on the order: in r²SCAN+U and on the same k-points, another state, with opposed spins and no net moment, has a gap that is 0.06 eV wider."]}, "run_times": {"this_property": ["Our DFT code, r²SCAN+U single point with electric field gradients (38 atoms, 96 k-points, spin-polarised): 2.6 min on 16 vCPUs (Intel Xeon)."]}}